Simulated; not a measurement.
{"formula": "Ba7SiO4(BO3)3Br", "space_group": "P6_3mc", "property": "refractive index and optical absorption", "method": {"name": "r²SCAN by independent particles, moved to HSE06's gap, without excitons, local fields, phonons or spin–orbit coupling", "program": "dft", "known_error": "In our tests on 54 crystals with direct gaps over 1.2 eV, it missed the refractive index measured below the gap by 3% on average, while Abbe numbers were about a quarter too high, and absorption near the edge was often only half the measured."}, "notes": ["The onsets share the error of HSE06's gap. In our tests on 19 crystals other than halides to which it gave over 6 eV, HSE06 missed the measured gap, mostly an edge of absorption, by 0.65 eV on average, and was usually too narrow.", "The remaining notes are on the crystal's structure and ground state.", "The gap in r²SCAN is typically 20 to 30% too narrow, by our tests."], "structure": {"cell": {"a": 11.351, "c": 7.354}, "sites": [["Ba", "2b", "1/3", "2/3", 0], ["Ba", "6c", 0.1486, 0.8514, 0.3024], ["Ba", "6c", 0.4739, 0.5261, 0.6449], ["Si", "2b", "1/3", "2/3", 0.4097], ["B", "6c", 0.1853, 0.8147, 0.8497], ["O", "2b", "1/3", "2/3", 0.6313], ["O", "6c", 0.1653, 0.8347, 0.6716], ["O", "6c", 0.4102, 0.5898, 0.3261], ["O", "12d", 0.0934, 0.396, 0.9424], ["Br", "2a", 0, 0, 0.0201]], "relaxed_in": "r²SCAN", "starting_structure": "a measured one from the Crystallography Open Database"}, "values": {"refractive_index_at_long_wavelengths": 1.8, "electronic_permittivity": 3.23, "refractive_index_at_589_nm": 1.82, "refractive_index_at_589_nm_by_polarisation": {"across c": 1.81, "along c": 1.84}, "birefringence_at_long_wavelengths": 0.025, "birefringence_at_589_nm": 0.027, "abbe_number": 50, "onset_of_direct_absorption_at_1_per_μm_eV": 6.12, "onset_above_band_gap_eV": 0.1, "onset_of_direct_absorption_at_10_per_μm_eV": 6.98, "direct_absorption_at_589_nm_per_μm": 0, "efficiency_of_an_ideal_solar_cell_0.5_μm_thick_by_direct_absorption_percent": 0.0}, "ground_state": {"method": "r²SCAN", "program": "dft", "energy_above_hull_meV_per_atom": 4, "magnetic_order": "none"}, "notes_on_the_results": {"notes": ["Every transition is moved up by 1.03 eV, which makes the least direct gap 6.02 eV, as in HSE06. That is also its band gap.", "The transition across r²SCAN's least direct gap, at Γ, is weak: its Kane energy 2|p|²/m is 0.10 eV, as a mean over polarisations (0.14 across c and 0.00 along c). Several states lie at each end, and the Kane energy is summed over those at one end. The first transition at that point whose mean Kane energy is 1 eV or more lies 0.77 eV higher.", "The polarisations' onsets lie close together: their spread, from where one reaches 1 per μm to where all do, is 0.01 eV.", "Up to 13 eV, the mean ε₂, smoothed by 0.1 eV, has peaks of 0.35 at 6.4 eV, 4.4 at 8.3 eV and 3.3 at 11.4 eV."]}, "run_times": {"this_property": ["HSE06 single point with band energies (50 atoms, 12 k-points, bands at 4 k-points): 41 s on 32 vCPUs (AMD EPYC).", "r²SCAN single point with independent-particle optics (50 atoms, 36 k-points, 404 bands, k·p interpolation between the k-points): 94 s on 16 vCPUs (AMD EPYC).", "r²SCAN single point with independent-particle optics (50 atoms, 36 k-points, 1 k-point for the optics, 171 empty bands): 65 s on 16 vCPUs (AMD EPYC).", "Together these used 64 vCPU-minutes."]}}